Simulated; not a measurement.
{"series": "elimination from an adsorbed fragment, as the cover of the other sites changes (reaction: SiH₂* → Si* + H₂(g); crystal: Si; face: (001)-2×1; bridging the two atoms of one dimer (Si and Si))", "what_changes": "the cover of the other sites", "about": "These values are gathered from the members' own records, and the series may have further members that aren't given here. A pair of members is compared in the methods that have both. The methods disagree on it if two put it in opposite orders, each by more than any stated margin, and it's otherwise too close to tell if one is within that margin. Signs are counted likewise. A percentage is null where the mean size is within the margin. Agreement between methods doesn't show that they're right.", "quantities": [{"quantity": "the barrier from the lowest earlier minimum on the surface to the saddle, in eV", "methods_and_checks": [{"for": ["H"], "about": "Plane-wave PAW DFT on slabs in the DFT code, with no zero-point terms. A learned potential proposed the structures, r²SCAN+rVV10 converged them, and any other method is a single point on those. This sort of step hasn't been checked against measurements. Where 17 of our saddles' energies from the gas were set against experiments, mostly for small molecules on silicon and metals, r²SCAN+rVV10 was off by 0.38 eV on average (70% of their mean size), and too low in 16. On the same structures the error was 0.30 eV (55%) in rev-vdW-DF2, 0.28 eV (51%) in RPBE. RPBE has no dispersion term, so can put a state that dispersion binds, as it does a large adsorbed molecule, far too high. The methods' agreement is therefore also counted without it. A value “on a cluster” is a hybrid's on the slab, corrected to the named method on a cluster that is cut from it, and so isn't independent of that hybrid's."}, {"for": ["none"], "about": "Plane-wave PAW DFT on slabs in the DFT code, with no zero-point terms. A learned potential proposed the structures, r²SCAN+rVV10 converged them, and any other method is a single point on those. This sort of step hasn't been checked against measurements. Where 17 of our saddles' energies from the gas were set against experiments, mostly for small molecules on silicon and metals, r²SCAN+rVV10 was off by 0.38 eV on average (70% of their mean size), and too low in 16. On the same structures the error was 0.30 eV (55%) in rev-vdW-DF2, 0.28 eV (51%) in RPBE. RPBE has no dispersion term, so can put a state that dispersion binds, as it does a large adsorbed molecule, far too high. The methods' agreement is therefore also counted without it."}], "members": [{"member": "H", "note": "Its own record lists a doubt.", "r²SCAN+rVV10": 1.91, "CCSD(T) on a cluster": 2.08, "HSE06-D3(BJ)": 1.94, "rev-vdW-DF2": 1.8, "RPBE": 1.84, "ωB97M-V on a cluster": 2.03}, {"member": "none", "note": "Its own record lists a doubt.", "r²SCAN+rVV10": 1.78, "HSE06-D3(BJ)": 1.72, "rev-vdW-DF2": 1.56, "RPBE": 1.59}], "agreement": {"margin": 0.03, "all methods but CCSD(T) on a cluster and RPBE and ωB97M-V on a cluster": {"on_each_member's_sign": {"agree": 2, "disagree": 0}, "on_each_pair's_order": {"agree": 1, "disagree": 0}}, "all methods": {"on_each_member's_sign": {"agree": 2, "disagree": 0}, "on_each_pair's_order": {"agree": 1, "disagree": 0}}, "HSE06-D3(BJ) against r²SCAN+rVV10": {"on_each_member's_sign": {"agree": 2, "disagree": 0}, "on_each_pair's_order": {"agree": 1, "disagree": 0}, "mean_difference": -0.015, "mean_absolute_difference_as_percent_of_the_mean_size": 2.4, "mean_absolute_difference_in_changes_between_members_as_percent_of_their_mean_size": 69.2}, "rev-vdW-DF2 against r²SCAN+rVV10": {"on_each_member's_sign": {"agree": 2, "disagree": 0}, "on_each_pair's_order": {"agree": 1, "disagree": 0}, "mean_difference": -0.165, "mean_absolute_difference_as_percent_of_the_mean_size": 8.9, "mean_absolute_difference_in_changes_between_members_as_percent_of_their_mean_size": 84.6}, "RPBE against r²SCAN+rVV10": {"on_each_member's_sign": {"agree": 2, "disagree": 0}, "on_each_pair's_order": {"agree": 1, "disagree": 0}, "mean_difference": -0.13, "mean_absolute_difference_as_percent_of_the_mean_size": 7.0, "mean_absolute_difference_in_changes_between_members_as_percent_of_their_mean_size": 92.3}}}, {"quantity": "the largest rise on the whole way from the reactants to the products, any desorption included, in eV", "methods_and_checks": [{"for": ["H"], "about": "Plane-wave PAW DFT on slabs in the DFT code, with no zero-point terms. A learned potential proposed the structures, r²SCAN+rVV10 converged them, and any other method is a single point on those. This sort of step hasn't been checked against measurements. Where 17 of our saddles' energies from the gas were set against experiments, mostly for small molecules on silicon and metals, r²SCAN+rVV10 was off by 0.38 eV on average (70% of their mean size), and too low in 16. On the same structures the error was 0.30 eV (55%) in rev-vdW-DF2, 0.28 eV (51%) in RPBE. RPBE has no dispersion term, so can put a state that dispersion binds, as it does a large adsorbed molecule, far too high. The methods' agreement is therefore also counted without it. A value “on a cluster” is a hybrid's on the slab, corrected to the named method on a cluster that is cut from it, and so isn't independent of that hybrid's."}, {"for": ["none"], "about": "Plane-wave PAW DFT on slabs in the DFT code, with no zero-point terms. A learned potential proposed the structures, r²SCAN+rVV10 converged them, and any other method is a single point on those. This sort of step hasn't been checked against measurements. Where 17 of our saddles' energies from the gas were set against experiments, mostly for small molecules on silicon and metals, r²SCAN+rVV10 was off by 0.38 eV on average (70% of their mean size), and too low in 16. On the same structures the error was 0.30 eV (55%) in rev-vdW-DF2, 0.28 eV (51%) in RPBE. RPBE has no dispersion term, so can put a state that dispersion binds, as it does a large adsorbed molecule, far too high. The methods' agreement is therefore also counted without it."}], "members": [{"member": "H", "note": "Its own record lists a doubt.", "r²SCAN+rVV10": 1.91, "CCSD(T) on a cluster": 2.08, "HSE06-D3(BJ)": 1.94, "rev-vdW-DF2": 1.8, "RPBE": 1.84, "ωB97M-V on a cluster": 2.03}, {"member": "none", "note": "Its own record lists a doubt.", "r²SCAN+rVV10": 1.78, "HSE06-D3(BJ)": 1.72, "rev-vdW-DF2": 1.56, "RPBE": 1.59}], "agreement": {"margin": 0.03, "all methods but CCSD(T) on a cluster and RPBE and ωB97M-V on a cluster": {"on_each_member's_sign": {"agree": 2, "disagree": 0}, "on_each_pair's_order": {"agree": 1, "disagree": 0}}, "all methods": {"on_each_member's_sign": {"agree": 2, "disagree": 0}, "on_each_pair's_order": {"agree": 1, "disagree": 0}}, "HSE06-D3(BJ) against r²SCAN+rVV10": {"on_each_member's_sign": {"agree": 2, "disagree": 0}, "on_each_pair's_order": {"agree": 1, "disagree": 0}, "mean_difference": -0.015, "mean_absolute_difference_as_percent_of_the_mean_size": 2.4, "mean_absolute_difference_in_changes_between_members_as_percent_of_their_mean_size": 69.2}, "rev-vdW-DF2 against r²SCAN+rVV10": {"on_each_member's_sign": {"agree": 2, "disagree": 0}, "on_each_pair's_order": {"agree": 1, "disagree": 0}, "mean_difference": -0.165, "mean_absolute_difference_as_percent_of_the_mean_size": 8.9, "mean_absolute_difference_in_changes_between_members_as_percent_of_their_mean_size": 84.6}, "RPBE against r²SCAN+rVV10": {"on_each_member's_sign": {"agree": 2, "disagree": 0}, "on_each_pair's_order": {"agree": 1, "disagree": 0}, "mean_difference": -0.13, "mean_absolute_difference_as_percent_of_the_mean_size": 7.0, "mean_absolute_difference_in_changes_between_members_as_percent_of_their_mean_size": 92.3}}}, {"quantity": "the reaction energy, in eV", "methods_and_checks": [{"for": ["H"], "about": "Plane-wave PAW DFT on slabs in the DFT code, with no zero-point terms. A learned potential proposed the structures, r²SCAN+rVV10 converged them, and any other method is a single point on those. This sort of step hasn't been checked against measurements. Where 17 of our saddles' energies from the gas were set against experiments, mostly for small molecules on silicon and metals, r²SCAN+rVV10 was off by 0.38 eV on average (70% of their mean size), and too low in 16. On the same structures the error was 0.30 eV (55%) in rev-vdW-DF2, 0.28 eV (51%) in RPBE. RPBE has no dispersion term, so can put a state that dispersion binds, as it does a large adsorbed molecule, far too high. The methods' agreement is therefore also counted without it. A value “on a cluster” is a hybrid's on the slab, corrected to the named method on a cluster that is cut from it, and so isn't independent of that hybrid's."}, {"for": ["none"], "about": "Plane-wave PAW DFT on slabs in the DFT code, with no zero-point terms. A learned potential proposed the structures, r²SCAN+rVV10 converged them, and any other method is a single point on those. This sort of step hasn't been checked against measurements. Where 17 of our saddles' energies from the gas were set against experiments, mostly for small molecules on silicon and metals, r²SCAN+rVV10 was off by 0.38 eV on average (70% of their mean size), and too low in 16. On the same structures the error was 0.30 eV (55%) in rev-vdW-DF2, 0.28 eV (51%) in RPBE. RPBE has no dispersion term, so can put a state that dispersion binds, as it does a large adsorbed molecule, far too high. The methods' agreement is therefore also counted without it."}], "members": [{"member": "H", "note": "Its own record lists a doubt.", "r²SCAN+rVV10": 1.75, "CCSD(T) on a cluster": 1.63, "HSE06-D3(BJ)": 1.76, "rev-vdW-DF2": 1.45, "RPBE": 1.39, "ωB97M-V on a cluster": 1.69}, {"member": "none", "note": "Its own record lists a doubt.", "r²SCAN+rVV10": 1.74, "HSE06-D3(BJ)": 1.73, "rev-vdW-DF2": 1.4, "RPBE": 1.33}], "agreement": {"margin": 0.03, "all methods but CCSD(T) on a cluster and RPBE and ωB97M-V on a cluster": {"on_each_member's_sign": {"agree": 2, "disagree": 0}, "on_each_pair's_order": {"agree": 0, "disagree": 0, "too_close_to_tell": 1}}, "all methods": {"on_each_member's_sign": {"agree": 2, "disagree": 0}, "on_each_pair's_order": {"agree": 0, "disagree": 0, "too_close_to_tell": 1}}, "HSE06-D3(BJ) against r²SCAN+rVV10": {"on_each_member's_sign": {"agree": 2, "disagree": 0}, "on_each_pair's_order": {"agree": 0, "disagree": 0, "too_close_to_tell": 1}, "mean_difference": 0.0, "mean_absolute_difference_as_percent_of_the_mean_size": 0.6, "mean_absolute_difference_in_changes_between_members_as_percent_of_their_mean_size": null}, "rev-vdW-DF2 against r²SCAN+rVV10": {"on_each_member's_sign": {"agree": 2, "disagree": 0}, "on_each_pair's_order": {"agree": 0, "disagree": 0, "too_close_to_tell": 1}, "mean_difference": -0.32, "mean_absolute_difference_as_percent_of_the_mean_size": 18.3, "mean_absolute_difference_in_changes_between_members_as_percent_of_their_mean_size": null}, "RPBE against r²SCAN+rVV10": {"on_each_member's_sign": {"agree": 2, "disagree": 0}, "on_each_pair's_order": {"agree": 0, "disagree": 0, "too_close_to_tell": 1}, "mean_difference": -0.385, "mean_absolute_difference_as_percent_of_the_mean_size": 22.1, "mean_absolute_difference_in_changes_between_members_as_percent_of_their_mean_size": null}}}]}